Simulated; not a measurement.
{"formula": "Rb4TlBr6", "space_group": "P4/mnc", "property": "optical response and colour of a metal", "method": {"name": "r²SCAN+rVV10", "program": "dft", "known_error": "In our tests on 21 metals, its reflectance near 633 nm missed the measured one by 4 percentage points in the median, but by 19 to 28 in copper, TiN and AuAl₂, and in an earlier test by 38 in VN."}, "notes": ["The spectrum is that of independent particles, without local fields or spin–orbit coupling. The free electrons' damping isn't calculated, but taken as 0.1 eV. The transitions between bands are smeared by 0.1 eV, and their lifetimes, which would smooth peaks and dips, are left out.", "A reflectance is a flat surface's at normal incidence, and the colour is that of its mirror reflection in daylight. They and ε are means over polarisations. The film is free-standing and has that mean ε, and the sunlight is AM1.5G. The sphere is far smaller than the wavelength, and a value for a range is a mean over photon energy. The dip is the lowest clear local minimum from 390 to 750 nm, and its place is only rough.", "The lowest plasmon is taken as the first energy at which ε₁ rises through zero with an ε₂ under 2, or under 5 if that zero is sharp. The strongest peak of energy loss can lie far higher."], "caution": "Some of these results are doubtful; see the notes after them.", "values": {"unscreened_plasma_energy_of_free_electrons_eV": 1.92, "least_unscreened_plasma_energy_over_polarisations_eV": 0.18, "polarisation_of_plasmon_and_onset": "along c", "lowest_plasmon_eV": 1.4, "interband_onset_eV": 1.48, "width_of_clear_window_above_plasmon_eV": 0.08, "reflectance_percent": {"450 nm": 7, "550 nm": 11, "633 nm": 24, "650 nm": 24}, "permittivity_at_633_nm": {"ε1": 2.1, "ε2": 1.1}, "dip_in_reflectance": {"wavelength_nm": 500, "reflectance_percent": 6}, "interband_ε2": {"0.5 eV": 0.0, "0.75 eV": 0.0, "1 eV": 0.0, "1.25 eV": 0.0, "1.5 eV": 0.49, "2 eV": 0.98, "3 eV": 0.52, "5 eV": 0.11}, "colour_CIELAB": {"L*": 44, "a*": 20, "b*": 19, "C*": 28}, "sunlight_absorbed_by_an_opaque_piece_percent": 79, "daylight_through_a_10_nm_film_percent": 92, "width_of_hyperbolic_range_eV": 1.07, "absorption_of_a_small_sphere_in_water_um2_per_um3": {"400 to 700 nm": 7.0, "700 to 1350 nm": 11}, "mean_interband_ε2_from_800_to_2500_nm": 0.06}, "structure": {"cell": {"a": 9.187, "c": 8.971}, "sites": [["Rb", "8g", 0.1546, 0.6546, 0.25], ["Tl", "2a", 0, 0, 0], ["Br", "4e", 0, 0, 0.318], ["Br", "8h", 0.122, 0.3219, 0]], "relaxed_in": "r²SCAN+rVV10", "starting_structure": "a calculated one from the Alexandria database"}, "ground_state": {"method": "r²SCAN+rVV10", "program": "dft", "energy_above_hull_meV_per_atom": 29, "magnetic_order": "none"}, "notes_on_the_results": {"notes": ["The free electrons' plasma energy is 1.92 eV (0.2 across c and 3.3 along c). The plasmon is given for light polarised along c, where the crystal conducts best. With the transitions between bands, the lowest plasmon lies at 1.40 eV, where that polarisation's ε₁ rises through zero and ε₂, with the free electrons' part, is 0.54. By axis, the lowest plasmons are: none under 8 eV (a zero at 6.17 eV is too damped) across c and 1.40 eV along c.", "Up to 8 eV, the mean ε₂ of the transitions between bands has local peaks of 1.9 at 1.7 eV, 0.65 at 3.2 eV, 1.3 at 4.5 eV and 6.5 at 6.0 eV. For light polarised along c, the ε₂ of the transitions between bands first reaches 1 at 1.48 eV. It stays under 1 from the plasmon up to 1.48 eV, which is a clear window of 0.08 eV, less than the transitions are smeared by.", "At 633 nm, by axis, ε is 4.0 + 0.87i across c and −1.7 + 1.6i along c. Depending on the polarisation, it reflects 12% across c and 50% along c, a contrast of 38 points.", "Between 0.5 and 5 eV, a small sphere of it in water absorbs with its most prominent peak at 1.17 eV, where its cross-section for each volume is 62 μm² per μm³ and ε is −3.5 + 0.68i for the polarisation that absorbs most. The sphere's plasmon needs ε₁ near −3.5 and a small ε₂.", "From 0.3 eV, the lowest energy that is looked at, to 1.37 eV the crystal is hyperbolic: ε₁ is negative for one polarisation and positive for another, and in both larger in size than ε₂. The loss matters least at 0.92 eV, where ε is 3.6 + 0.00i across c and −8.7 + 1.4i along c. Its upper end is set by the negative ε₁, and just beyond it ε is −0.35 + 0.51i along c.", "Its free electrons move almost only along one direction. Such a metal often opens a gap by a Peierls distortion, which needs a larger cell or less symmetry than the relaxation allows.", "The remaining notes are on the crystal's structure and ground state.", "The ground state's Fermi level lies about 0.7 eV above a gap of about 0.8 eV, with 2 electrons between them for every 22 atoms, and about 0.5 eV below a gap of about 3.5 eV, with 2 holes between them for every 22 atoms."]}, "run_times": {"this_property": ["r²SCAN+rVV10 single point with independent-particle optics (22 atoms, 5×5×5 k-mesh, 292 bands, k·p interpolation between the k-points): 42 s on 16 vCPUs (AMD EPYC)."]}}